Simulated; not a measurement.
{"subject": "A step of wet etching: the Si–Si bond of Si(OH)–Si at a corner of a ten-atom cage cut from silicon and capped with H, as on a (111) face, attacked in water by peracetic acid, as an oxidant, with 3 further water molecules", "context": "The cluster is a free molecule that stands for one site of silicon, with no lattice to hold it. The etchant is met in mixtures of HF, H₂O₂ and acetic acid. Clusters and etchants are crossed systematically, so this needn't be a workable etch, and one step's rate isn't a film's etch rate.", "cluster_smiles": "O[Si:1]12[SiH2][SiH]3[SiH2][SiH]([SiH2][SiH]([SiH2]3)[SiH2:2]1)[SiH2]2", "etchant_smiles": "[OH:3][O:4]C(C)=O", "numbered_atoms": "1 is the centre, 2 leaves it, and 3 or an atom like it attacks, and parts from 4. Protons on N, O, S and halogens are free to move, so the names are of the starting forms.", "total_charge": 0, "method": {"search": "A learned potential (OrbMol-v2), with a correction for the solvent that we fitted to DFT, searched at random for the complexes, intermediates and saddles, with protons passing directly or by way of the other molecules. It kept only paths on which the named etchant breaks the named bond, though a water may bind the centre too, and which leave the cluster's other bonds whole. So an attack by another of the molecules, on another bond or on a capping group may be faster. Most of that search ran on a quicker network that we taught to copy the potential, which then refined the lowest. All structures are closed shells, so no path by way of radicals, or of the solid's own electrons and holes, was searched.", "structures_and_vibrations": "B3LYP-D4 in PySCF, in a C-PCM continuum of water with SMD's radii (but at least 2 Å for metals), then converged the lowest candidates, followed each saddle downhill to both its ends by relaxations in short steps, and gave the vibrations, by differences of its forces. Its basis is def2-SVP on H to F, and def2-TZVP on heavier atoms without the main groups' f functions, with diffuse functions on N, chalcogens and halogens. Every structure, vibration and energy here is from DFT or beyond. ", "energies": "Final energies are single points by PySCF, in the def2-TZVPD basis with density fitting, in SMD's continuum of water at 25 °C, with SMD18's radii for Br and I and at least 2 Å for each metal. Elements past Kr have def2's scalar-relativistic core potentials, and there is no other relativity, no spin–orbit coupling and no counterpoise correction. The second continuum is C-PCM, with 1.2 times the van der Waals radii (1.32 Å for H, and at least 2.4 Å for metals) and no surface tensions. The values in a vacuum are on the same structures. There most ions with two or more negative charges don't bind their last electrons, which only the basis holds in. CCSD(T) is a composite estimate of its basis limit in a vacuum, with ωB97M-V's solvation energy added: Hartree–Fock in quadruple zeta, MP2's correlation extrapolated from triple and quadruple zeta (both by PySCF), and Psi4's DLPNO-CCSD(T) less its local MP2 in triple zeta, with its normal cut-offs, but for a tight one on pairs and looser ones on triples. The bases are jun-cc-pV(n+d)Z for H, B to F and Al to Cl, cc-pwCVnZ for the d block, and aug-cc-pwCVnZ less its highest diffuse shell for the heavier p block, with core potentials from Cu on. The d block's outer cores and the heavier p block's d shells are correlated, and other cores are frozen. On 14 small reactions of ours, the local approximation was 0.014 eV (0.6% of their mean size) from canonical CCSD(T) on average, and at most 0.04 eV (3%), and bound every complex a little too weakly.", "charges_and_bond_orders": "Charges, Wiberg's bond orders (both in intrinsic atomic orbitals) and frontier levels are ωB97M-V's in SMD. Atoms are numbered by their lines in that point's own structure, and angles are in degrees.", "free_energies": "A free energy adds to each method's energy the zero-point and thermal terms of a rigid rotor and harmonic oscillator, with Grimme's free-rotor entropy for soft modes, at 1 mol/L. Each state is the lowest arrangement that was found for it, with no symmetry number or entropy of conformers, so values are for one bond. Changes of conformer and of hydrogen bonds, the moves of protons away from an intermediate's centre or within the reactants' and products' complexes, and a metal's uptake of water are all taken to be fast.", "barriers_and_rates": "The barrier is the largest rise in free energy along the path, from the separate reactants, their complex, or any intermediate that is reached before that rise's top. B3LYP-D4, with estimated thermal terms, judges which minima off the path are so reached. But where such a minimum seemed deep enough to raise the barrier, and its way in lay within about 30 kJ/mol of that top, ωB97M-V at 25 °C settles it for all methods. Every method's barrier is along the path that is lowest by ωB97M-V, which needn't be its own lowest. Rates are Eyring's, with no tunnelling or recrossing. The continuum is that of pure water at 25 °C at every temperature, which is a rough stand-in for a hot or concentrated bath, and its own entropy is counted in the energy. Bringing molecules together costs a gas's entropy here, so a barrier from the separate reactants probably grows too fast with temperature, by roughly 15 kJ/mol in 100 K, and these rates give no reliable activation energy."}, "known_errors": "These calculations missed their check against measurements, in every method. On 31 measured rates of molecules in water, ωB97M-V's barriers are 13 kJ/mol (17%) off on average, which is over a hundredfold in rate. It orders 49 of 53 clearly different pairs of molecules' rates rightly, but its differences are about as far off as the measured ones are large. Against 19 etch rates of Si, Ge and their compounds, each taken as one site's barrier, it's 27 kJ/mol (30%) off, and orders only 16 of 21 clear pairs rightly, so it doesn't predict selectivities. Its 22 activation energies are 30 kJ/mol (51%) too low on average. No molecule tested an oxidation, fluoride's attack on Si, or any bond of Si or Ge but Si–O, and nothing tested HfO₂, ZrO₂, a low-k film or any III–V compound but AlN. For Si–Si and Si–H bonds, ωB97M-V's barriers are 4 kJ/mol (5%) off on average against five etch rates of silicon, in baths with no oxidant. In our oxidations by peroxides, ωB97M-V is on average 14 kJ/mol (about 12% of the barrier) above CCSD(T) at 100 highest saddles whose O–O is over 1.7 Å, by up to 49, but on average level with it at 292 shorter ones. So a barrier with a long O–O is probably too high, and its choice between two mechanisms with unlike O–O lengths is unreliable. The products' complex is the lowest oxidised form that was found, which may lie further steps beyond the last saddle. In our own tests, three new searches in place of the one, with an earlier and less thorough way of following them up, moved 102 barriers by 4 kJ/mol (6%) on average, 13 of them by over 10, and by at most 26. Converging and vibrating the structures again in a triple-zeta basis on every atom moved 21 smaller cases' barriers by 1.2 kJ/mol (1.4%) on average, and by at most 4. The forces leave out the grid's response. Adding it, on a finer grid, moved 34 structures' free energies by 0.3 kJ/mol on average (0.4% of a typical barrier), and by at most 3.", "separate_reactants": {"about": "The zero of every level is the cluster alone at 1 mol/L, and the etchant together with its waters at 1 mol/L, each in the continuum.", "cluster": {"centre": "Si2", "centre's_charge": 0.55, "centre's_neighbours": [{"atoms": "Si2–Si10", "group": "SiH₂(Si), which leaves", "length_ang": 2.346, "bond_order": 0.97, "charge": 0.21}, {"atoms": "Si2–O1", "group": "OH", "length_ang": 1.681, "bond_order": 0.74, "charge": -0.9, "hydrogen_bonds_accepted": 0, "angle_from_the_leaving_atom": 106}, {"atoms": "Si2–Si3", "group": "SiH₂(Si)", "length_ang": 2.354, "bond_order": 0.95, "charge": 0.19, "angle_from_the_leaving_atom": 109}, {"atoms": "Si2–Si11", "group": "SiH₂(Si)", "length_ang": 2.354, "bond_order": 0.95, "charge": 0.19, "angle_from_the_leaving_atom": 109}], "highest_filled_eV": -9.051, "lowest_empty_eV": 0.163}, "etchant_with_its_waters": {"molecules": "C₂H₄O₃ + 3 H₂O", "highest_filled_eV": -11.032}}, "mechanism": "oxidation in several steps", "lowest_path_found": [{"point": "the reactants' complex", "molecules": "Si₁₀H₁₆O + C₂H₄O₃ + 3 H₂O", "free_energy_at_25_C_kJ_per_mol": {"ωB97M-V": 16.7, "PBE0-D3(BJ)": 12.3, "r²SCAN-D4": 15.2, "LC-ωPBE-D3(BJ)": 14.2, "ωB97M-V in C-PCM": 23.1}, "energy_without_thermal_terms_by_ωB97M-V_kJ_per_mol": -44.1, "centre": "Si2", "centre's_charge": 0.54, "centre's_neighbours": [{"atoms": "Si2–Si10", "group": "SiH₂(Si), which leaves", "length_ang": 2.356, "bond_order": 0.94, "charge": 0.19}, {"atoms": "Si2–O1", "group": "OH", "length_ang": 1.672, "bond_order": 0.75, "charge": -0.88, "hydrogen_bonds_accepted": 1, "angle_from_the_leaving_atom": 111}, {"atoms": "Si2–Si3", "group": "SiH₂(Si)", "length_ang": 2.354, "bond_order": 0.95, "charge": 0.18, "angle_from_the_leaving_atom": 107}, {"atoms": "Si2–Si11", "group": "SiH₂(Si)", "length_ang": 2.349, "bond_order": 0.97, "charge": 0.2, "angle_from_the_leaving_atom": 108}]}, {"point": "saddle 1", "what": "Between the two ends of its descents, Si2–O12 forms, H36 moves from O12 to O19 and H44 moves from O19 to O17.", "unstable_mode_per_cm": "481i", "that_mode_mostly_changes": ["O19–H44", "O17–H44"], "free_energy_at_25_C_kJ_per_mol": {"ωB97M-V": 73.8, "PBE0-D3(BJ)": 72.0, "r²SCAN-D4": 64.6, "LC-ωPBE-D3(BJ)": 75.5, "ωB97M-V in C-PCM": 88.5}, "energy_without_thermal_terms_by_ωB97M-V_kJ_per_mol": 16.4, "centre": "Si2", "centre's_charge": 0.69, "centre's_neighbours": [{"atoms": "Si2–Si10", "group": "SiH₂(Si), which leaves", "length_ang": 2.444, "bond_order": 0.81, "charge": 0.08}, {"atoms": "Si2–O1", "group": "OH", "length_ang": 1.711, "bond_order": 0.67, "charge": -0.86, "hydrogen_bonds_accepted": 1, "angle_from_the_leaving_atom": 90}, {"atoms": "Si2–Si3", "group": "SiH₂(Si)", "length_ang": 2.359, "bond_order": 0.93, "charge": 0.17, "angle_from_the_leaving_atom": 95}, {"atoms": "Si2–Si11", "group": "SiH₂(Si)", "length_ang": 2.355, "bond_order": 0.93, "charge": 0.19, "angle_from_the_leaving_atom": 96}, {"atoms": "Si2–O12", "group": "O(O)", "length_ang": 2.063, "bond_order": 0.28, "charge": -0.52, "hydrogen_bonds_accepted": 1, "angle_from_the_leaving_atom": 171}], "other_changing_bonds": [{"atoms": "O12–H36", "length_ang": 1.55, "bond_order": 0.18}, {"atoms": "O17–H44", "length_ang": 1.177, "bond_order": 0.45}, {"atoms": "O19–H36", "length_ang": 1.023, "bond_order": 0.66}, {"atoms": "O19–H44", "length_ang": 1.242, "bond_order": 0.39}]}, {"point": "intermediate 1", "what": "an adduct", "molecules": "Si₁₀C₂H₁₉O₄⁻ + H₃O⁺ + 2 H₂O", "free_energy_at_25_C_kJ_per_mol": {"ωB97M-V": 72.6, "PBE0-D3(BJ)": 73.8, "r²SCAN-D4": 65.6, "LC-ωPBE-D3(BJ)": 79.5, "ωB97M-V in C-PCM": 81.7}, "energy_without_thermal_terms_by_ωB97M-V_kJ_per_mol": 6.8, "centre": "Si2", "centre's_charge": 0.72, "centre's_neighbours": [{"atoms": "Si2–Si10", "group": "SiH₂(Si), which leaves", "length_ang": 2.482, "bond_order": 0.78, "charge": 0.03}, {"atoms": "Si2–O1", "group": "OH", "length_ang": 1.725, "bond_order": 0.64, "charge": -0.83, "hydrogen_bonds_accepted": 1, "angle_from_the_leaving_atom": 93}, {"atoms": "Si2–Si3", "group": "SiH₂(Si)", "length_ang": 2.358, "bond_order": 0.92, "charge": 0.17, "angle_from_the_leaving_atom": 94}, {"atoms": "Si2–Si11", "group": "SiH₂(Si)", "length_ang": 2.358, "bond_order": 0.92, "charge": 0.17, "angle_from_the_leaving_atom": 93}, {"atoms": "Si2–O12", "group": "O(O)", "length_ang": 1.967, "bond_order": 0.33, "charge": -0.52, "hydrogen_bonds_accepted": 1, "angle_from_the_leaving_atom": 173}], "imaginary_modes_counted_as_real_per_cm": ["7i"]}, {"point": "saddle 2", "what": "Between the two ends of its descents, Si10–O12 forms, Si2–Si10 breaks and O12–O13 breaks.", "unstable_mode_per_cm": "390i", "that_mode_mostly_changes": ["O12–O13", "Si10–O12"], "free_energy_at_25_C_kJ_per_mol": {"ωB97M-V": 88.8, "PBE0-D3(BJ)": 81.4, "r²SCAN-D4": 51.6, "LC-ωPBE-D3(BJ)": 110.2, "ωB97M-V in C-PCM": 96.1}, "energy_without_thermal_terms_by_ωB97M-V_kJ_per_mol": 24.8, "centre": "Si2", "centre's_charge": 0.8, "centre's_neighbours": [{"atoms": "Si2–Si10", "group": "SiH₂(Si), which leaves", "length_ang": 2.433, "bond_order": 0.77, "charge": 0.17}, {"atoms": "Si2–O1", "group": "OH", "length_ang": 1.728, "bond_order": 0.63, "charge": -0.83, "hydrogen_bonds_accepted": 1, "angle_from_the_leaving_atom": 125}, {"atoms": "Si2–Si3", "group": "SiH₂(Si)", "length_ang": 2.361, "bond_order": 0.91, "charge": 0.15, "angle_from_the_leaving_atom": 122}, {"atoms": "Si2–Si11", "group": "SiH₂(Si)", "length_ang": 2.473, "bond_order": 0.77, "charge": 0.05, "angle_from_the_leaving_atom": 91}, {"atoms": "Si2–O12", "group": "O(O)", "length_ang": 1.792, "bond_order": 0.48, "charge": -0.53, "hydrogen_bonds_accepted": 1, "angle_from_the_leaving_atom": 74}], "other_changing_bonds": [{"atoms": "Si10–O12", "length_ang": 2.595, "bond_order": 0.12}, {"atoms": "O12–O13", "length_ang": 1.581, "bond_order": 0.8}]}, {"point": "the products' complex", "molecules": "Si₁₀H₁₆O₂ + C₂H₄O₂ + 3 H₂O", "free_energy_at_25_C_kJ_per_mol": {"ωB97M-V": -486.5, "PBE0-D3(BJ)": -462.2, "r²SCAN-D4": -470.1, "LC-ωPBE-D3(BJ)": -479.0, "ωB97M-V in C-PCM": -480.8}, "energy_without_thermal_terms_by_ωB97M-V_kJ_per_mol": -553.9, "centre": "Si2", "centre's_charge": 1.05, "centre's_neighbours": [{"atoms": "Si2–Si10", "group": "SiH₂(O)(Si), which leaves", "length_ang": 3.162, "bond_order": 0, "charge": 0.85}, {"atoms": "Si2–O1", "group": "OH", "length_ang": 1.657, "bond_order": 0.78, "charge": -0.87, "hydrogen_bonds_accepted": 1}, {"atoms": "Si2–Si3", "group": "SiH₂(Si)", "length_ang": 2.36, "bond_order": 0.92, "charge": 0.15}, {"atoms": "Si2–Si11", "group": "SiH₂(Si)", "length_ang": 2.345, "bond_order": 0.94, "charge": 0.18}, {"atoms": "Si2–O12", "group": "O(Si)", "length_ang": 1.661, "bond_order": 0.7, "charge": -0.99, "hydrogen_bonds_accepted": 1}]}], "barrier": {"at_25_C_kJ_per_mol": {"ωB97M-V": 88.8, "PBE0-D3(BJ)": 81.4, "r²SCAN-D4": 65.6, "LC-ωPBE-D3(BJ)": 110.2, "ωB97M-V in C-PCM": 96.1}, "range_over_the_methods_kJ_per_mol": 44.6, "that_range_as_percent_of_ωB97M-V's_barrier": 50, "by_ωB97M-V_it_runs": "from the separate reactants to saddle 2", "its_parts_by_ωB97M-V_kJ_per_mol": {"energy_in_a_vacuum": 19.8, "the_continuum": 5.0, "zero_point_energy": 3.6, "thermal_enthalpy": -1.9, "minus_T_times_entropy": 62.3}, "the_same_rise_by_the_structures'_B3LYP-D4_kJ_per_mol": 84.6}, "rates": [{"celsius": 25, "barrier_by_ωB97M-V_kJ_per_mol": 88.8, "log10_of_the_rate_per_second_with_1_mol_per_L_of_etchant": {"ωB97M-V": -2.8, "PBE0-D3(BJ)": -1.5, "r²SCAN-D4": 1.3, "LC-ωPBE-D3(BJ)": -6.5, "ωB97M-V in C-PCM": -4.0}, "log10_of_the_dilute_rate_constant_from_the_separate_reactants_by_ωB97M-V_L_per_mol_s": -2.8}, {"celsius": 80, "barrier_by_ωB97M-V_kJ_per_mol": 100.4, "log10_of_the_rate_per_second_with_1_mol_per_L_of_etchant": {"ωB97M-V": -2.0, "PBE0-D3(BJ)": -0.9, "r²SCAN-D4": 1.5, "LC-ωPBE-D3(BJ)": -5.2, "ωB97M-V in C-PCM": -3.1}}], "net_reaction": {"about": "That bond's reaction with the neutral reagent, between separate molecules in the continuum with no explicit water, each at 1 mol/L but for water, which is pure. The path's own products may differ from these, as by taking up water. Against eight measured equilibria, ωB97M-V's net reactions are 28 kJ/mol (109%) too favourable for the four in which HF replaces a borate's OH, and 6 (47%) off on average for the rest.", "smiles": "CC(=O)OO + O[Si]12[SiH2][SiH]3[SiH2][SiH]([SiH2][SiH]([SiH2]3)[SiH2]1)[SiH2]2 >> CC(=O)O + O[Si]12O[SiH2][SiH]3[SiH2][SiH]([SiH2][SiH]([SiH2]3)[SiH2]1)[SiH2]2", "free_energy_at_25_C_kJ_per_mol": {"ωB97M-V": -502.6, "PBE0-D3(BJ)": -473.6, "r²SCAN-D4": -481.6, "LC-ωPBE-D3(BJ)": -492.4, "CCSD(T)": -505.4, "ωB97M-V in C-PCM": -503.0}, "energy_without_thermal_terms_by_ωB97M-V_kJ_per_mol": -508.4}, "other_saddles_or_held_points": {"about": "These are the structures' own B3LYP-D4 energies, with no thermal terms, above the reactants' complex. None is on the paths above.", "list": [{"between": ["the products' complex", "a side reaction's product"], "is_a_saddle": true, "energy_kJ_per_mol": -263.9, "changing_bonds_ang": ["Si–O 2.35", "Si–H 1.72", "Si–H 1.61"]}, {"between": ["the reactants' complex", "the products' complex"], "is_a_saddle": true, "energy_kJ_per_mol": 73.9, "changing_bonds_ang": ["Si–Si 2.41", "Si–O 1.87", "Si–O 2.64", "O–O 1.59", "O–H 1.05", "O–H 1.46"]}, {"between": ["the products' complex", "an adduct"], "is_a_saddle": true, "energy_kJ_per_mol": 77.9, "changing_bonds_ang": ["Si–Si 2.41", "Si–O 1.85", "Si–O 2.64", "O–O 1.58", "O–H 1.54"]}, {"between": ["the reactants' complex", "an adduct"], "is_a_saddle": true, "energy_kJ_per_mol": 94.7, "changing_bonds_ang": ["O–H 1.03", "Si–O 2.34", "O–H 1.66", "O–H 1.52"]}]}, "starts_in_the_search": 8080, "series": ["A bond at a corner of a ten-atom cage cut from silicon and capped with H, as on a (111) face, in which what changes is the centre's groups", "Si–Si bonds of a centre with OH in cages cut from silicon, in which what changes is the site", "M(OH)–M′ in a ten-atom cage, as on a (111) face, in which what changes is the elements", "Si(OH)–Si at a corner of a ten-atom cage cut from silicon and capped with H, as on a (111) face with each etchant"], "structures_ang": {"the separate cluster": ["O -0.204 -1.137 -3.693", "Si -0.153 -0.662 -2.081", "Si -1.852 0.890 -1.586", "Si -1.662 1.619 0.638", "Si -1.861 -0.221 2.080", "Si -0.174 -1.782 1.607", "Si 1.921 -0.771 1.915", "Si 2.133 1.068 0.473", "Si 0.438 2.621 0.945", "Si 1.940 0.347 -1.755", "Si -0.368 -2.497 -0.622", "H -1.012 -1.572 -4.009", "H -1.753 2.056 -2.509", "H -3.186 0.258 -1.796", "H -2.740 2.609 0.932", "H -3.199 -0.854 1.909", "H -1.745 0.231 3.494", "H -0.305 -2.957 2.518", "H 2.060 -0.318 3.327", "H 3.004 -1.756 1.640", "H 3.468 1.706 0.664", "H 0.571 3.803 0.047", "H 0.571 3.095 2.350", "H 3.023 -0.627 -2.067", "H 2.088 1.509 -2.676", "H 0.688 -3.506 -0.920", "H -1.691 -3.151 -0.827"], "the reactants' complex": ["O -2.297 0.599 -0.133", "Si -1.084 -0.532 0.079", "Si 0.308 -0.678 -1.813", "Si 2.051 -2.200 -1.415", "Si 3.276 -1.516 0.467", "Si 1.877 -1.461 2.351", "Si 0.966 -3.594 2.709", "Si -0.285 -4.244 0.833", "Si 1.145 -4.329 -1.025", "Si -1.992 -2.677 0.438", "Si 0.122 0.059 2.006", "O -0.914 4.651 0.396", "O 0.364 4.056 0.629", "C 0.875 3.445 -0.463", "C 2.241 2.902 -0.181", "O 0.286 3.364 -1.522", "O -3.151 1.245 -2.541", "O -2.303 3.825 -2.418", "O -2.588 2.877 1.283", "H -1.550 3.946 0.764", "H -0.504 -1.149 -2.972", "H 0.873 0.649 -2.169", "H 2.948 -2.246 -2.607", "H 3.863 -0.169 0.229", "H 4.398 -2.467 0.708", "H 2.663 -1.043 3.548", "H 2.058 -4.579 2.950", "H 0.097 -3.570 3.919", "H -0.884 -5.590 1.071", "H 2.240 -5.307 -0.774", "H 0.393 -4.783 -2.228", "H -2.917 -2.646 1.607", "H -2.786 -3.099 -0.751", "H -0.799 0.018 3.178", "H 0.651 1.443 1.897", "H -2.630 0.784 -1.062", "H 2.568 3.116 0.843", "H 2.219 1.814 -0.347", "H 2.943 3.342 -0.905", "H -2.849 2.190 -2.567", "H -2.662 0.799 -3.250", "H -2.867 4.309 -1.796", "H -1.427 3.768 -1.973", "H -2.448 2.655 2.216", "H -2.489 2.023 0.789"], "saddle 1": ["O -1.881 1.775 -1.016", "Si -0.860 0.735 -0.119", "Si 0.239 -1.026 -1.238", "Si 1.001 -2.692 0.234", "Si 2.059 -1.753 2.104", "Si 0.538 -0.462 3.336", "Si -1.325 -1.763 3.917", "Si -2.378 -2.451 1.938", "Si -0.873 -3.927 0.913", "Si -2.799 -0.595 0.546", "Si -0.246 1.354 2.068", "O 0.569 2.033 -0.848", "O 1.832 1.602 -0.336", "C 2.647 2.615 0.012", "C 3.909 2.083 0.625", "O 2.369 3.788 -0.143", "O -0.547 0.709 -4.557", "O -2.812 0.690 -3.328", "O 0.893 2.262 -3.391", "H -1.477 2.602 -1.327", "H -0.752 -1.687 -2.140", "H 1.372 -0.601 -2.106", "H 1.965 -3.585 -0.477", "H 3.213 -0.916 1.673", "H 2.601 -2.841 2.969", "H 1.208 0.045 4.571", "H -0.917 -2.944 4.731", "H -2.247 -0.942 4.753", "H -3.634 -3.187 2.281", "H -0.485 -5.016 1.855", "H -1.488 -4.570 -0.283", "H -3.826 0.217 1.275", "H -3.533 -1.151 -0.639", "H -1.474 1.858 2.755", "H 0.752 2.457 2.150", "H 0.766 2.172 -2.380", "H 3.816 2.179 1.720", "H 4.071 1.027 0.378", "H 4.758 2.696 0.294", "H -0.688 1.007 -5.472", "H -1.465 0.674 -4.105", "H -2.561 1.081 -2.452", "H -3.111 -0.210 -3.126", "H 0.137 1.484 -3.996", "H 0.664 3.178 -3.618"], "intermediate 1": ["O -1.739 -0.678 2.065", "Si -0.520 -0.037 1.028", "Si 1.720 -0.686 1.381", "Si 3.270 0.724 0.315", "Si 2.586 1.239 -1.868", "Si 0.564 2.428 -1.834", "Si 0.806 4.345 -0.507", "Si 1.278 3.640 1.678", "Si 3.419 2.690 1.582", "Si -0.297 2.032 2.380", "Si -1.175 1.153 -0.900", "O -0.882 -1.742 0.118", "O -0.037 -1.783 -1.032", "C -0.637 -2.284 -2.120", "C 0.287 -2.258 -3.299", "O -1.786 -2.690 -2.138", "O -1.094 -4.134 1.334", "O -4.052 -2.469 -0.592", "O -3.219 -2.750 1.797", "H -1.933 -0.174 2.869", "H 2.012 -2.093 0.985", "H 2.008 -0.599 2.845", "H 4.603 0.052 0.264", "H 3.633 2.069 -2.531", "H 2.440 -0.008 -2.668", "H 0.202 2.817 -3.230", "H 1.895 5.224 -1.021", "H -0.461 5.130 -0.552", "H 1.301 4.825 2.588", "H 4.391 3.646 0.979", "H 3.914 2.352 2.948", "H -1.591 2.787 2.487", "H 0.065 1.745 3.810", "H -1.765 0.310 -1.979", "H -2.246 2.118 -0.507", "H -3.624 -2.636 0.850", "H 0.011 -1.391 -3.921", "H 0.139 -3.171 -3.892", "H 1.336 -2.155 -2.996", "H -0.834 -3.326 0.817", "H -1.181 -4.846 0.681", "H -3.212 -2.481 -1.111", "H -4.432 -1.588 -0.737", "H -2.488 -3.454 1.686", "H -2.676 -1.891 1.947"], "saddle 2": ["O -1.652 0.133 -1.883", "Si -0.713 -0.262 -0.488", "Si 1.261 -1.440 -1.026", "Si 2.181 -2.561 0.819", "Si 0.846 -4.440 1.242", "Si -1.332 -3.709 1.707", "Si -1.187 -2.576 3.753", "Si 0.035 -0.615 3.371", "Si 2.216 -1.130 2.676", "Si -1.094 0.646 1.737", "Si -2.101 -2.242 0.034", "O 0.012 1.376 -0.493", "O 0.631 1.818 -1.880", "C 1.731 2.541 -1.769", "C 2.375 2.715 -0.431", "O 2.155 3.036 -2.817", "O -0.096 3.015 -4.553", "O -2.037 2.440 -2.953", "O -1.509 3.680 -0.764", "H -2.216 -0.563 -2.251", "H 2.322 -0.571 -1.613", "H 0.946 -2.477 -2.055", "H 3.578 -2.992 0.510", "H 1.377 -5.233 2.387", "H 0.865 -5.324 0.041", "H -2.234 -4.892 1.849", "H -2.540 -2.215 4.264", "H -0.529 -3.431 4.783", "H 0.110 0.193 4.625", "H 2.960 -1.765 3.801", "H 2.936 0.127 2.321", "H -2.561 0.498 1.988", "H -0.784 2.077 2.017", "H -3.499 -1.871 0.425", "H -2.268 -3.086 -1.196", "H -1.914 3.032 -2.126", "H 3.314 3.268 -0.547", "H 1.693 3.266 0.234", "H 2.555 1.734 0.031", "H 0.741 3.056 -4.034", "H -0.191 3.887 -4.967", "H -1.270 2.670 -3.597", "H -1.875 1.493 -2.593", "H -2.251 3.782 -0.147", "H -0.990 2.911 -0.430"], "the products' complex": ["O -1.186 0.438 -2.154", "Si -0.638 -0.386 -0.824", "Si 1.362 -1.544 -1.308", "Si 1.985 -3.017 0.416", "Si 0.167 -4.342 1.089", "Si -1.599 -2.968 1.797", "Si -0.918 -1.540 3.538", "Si 1.097 -0.406 3.111", "Si 2.747 -1.874 2.319", "Si 0.760 1.256 1.488", "Si -2.370 -1.776 -0.071", "O -0.367 0.714 0.391", "O 1.188 3.455 -1.469", "C 1.627 2.565 -2.331", "C 3.116 2.389 -2.323", "O 0.874 1.917 -3.064", "O -3.792 1.392 -1.990", "O -2.731 2.493 0.319", "O -1.332 4.016 -1.464", "H -0.545 1.071 -2.566", "H 2.469 -0.587 -1.577", "H 1.124 -2.341 -2.543", "H 3.080 -3.896 -0.089", "H 0.603 -5.236 2.198", "H -0.300 -5.199 -0.036", "H -2.710 -3.819 2.318", "H -1.995 -0.550 3.817", "H -0.737 -2.367 4.764", "H 1.571 0.240 4.369", "H 3.096 -2.873 3.368", "H 3.976 -1.096 1.998", "H 0.218 2.508 2.070", "H 2.027 1.556 0.777", "H -3.553 -0.947 0.287", "H -2.766 -2.736 -1.137", "H -1.845 3.497 -0.788", "H 3.616 3.367 -2.373", "H 3.400 1.918 -1.368", "H 3.434 1.748 -3.154", "H -2.901 1.018 -2.178", "H -3.256 2.057 -0.393", "H -2.027 1.852 0.525", "H -4.382 0.624 -1.947", "H -1.763 3.818 -2.310", "H 0.176 3.589 -1.504"]}, "run_times": ["search by a learned potential (OrbMol-v2) plus a model of solvation (45 atoms): 1,186 s on 32 vCPUs (Intel Xeon).", "convergence of saddles, with the descents to their ends, by B3LYP-D4 in C-PCM water, in PySCF, 6 runs (45 atoms): 3,402 to 12,240 s each on 32 vCPUs (AMD EPYC, Intel Xeon).", "relaxation of the lowest candidates by B3LYP-D4 in C-PCM water, in PySCF, 3 runs (45 atoms): 1,786 to 2,258 s each on 32 vCPUs (AMD EPYC, Intel Xeon).", "vibrations by B3LYP-D4 in C-PCM water, in PySCF, 17 runs (27 to 45 atoms): 783 to 2,862 s each on 32 vCPUs (AMD EPYC, Intel Xeon).", "def2-TZVPD single points in PySCF, in four functionals in SMD water, and in ωB97M-V also in C-PCM and a vacuum, 7 runs (45 atoms): 1,211 to 2,261 s each on 16 vCPUs (AMD EPYC).", "search by a learned potential (OrbMol-v2) plus a model of solvation, 3 runs (18 to 28 atoms): 60 to 634 s each on 16 vCPUs (AMD EPYC).", "relaxation of the lowest candidates by B3LYP-D4 in C-PCM water, in PySCF, 2 runs (27 to 28 atoms): 78 to 476 s each on 16 vCPUs (AMD EPYC).", "relaxation of the lowest candidates by B3LYP-D4 in C-PCM water, in PySCF, 3 runs (8 to 18 atoms): 30 to 246 s each on 4 vCPUs (AMD EPYC).", "vibrations by B3LYP-D4 in C-PCM water, in PySCF (18 atoms): 214 s on 16 vCPUs (AMD EPYC).", "search by a learned potential (OrbMol-v2) plus a model of solvation, 2 runs (8 to 9 atoms): 22 to 279 s each on 4 vCPUs (AMD EPYC).", "vibrations by B3LYP-D4 in C-PCM water, in PySCF, 2 runs (8 to 9 atoms): 50 to 58 s each on 4 vCPUs (AMD EPYC).", "def2-TZVPD single points in PySCF, in four functionals in SMD water, and in ωB97M-V also in C-PCM and a vacuum, 2 runs (27 to 28 atoms): 598 to 723 s each on 8 vCPUs (AMD EPYC, Intel Xeon).", "def2-TZVPD single points in PySCF, in four functionals in SMD water, and in ωB97M-V also in C-PCM and a vacuum, 3 runs (8 to 18 atoms): 44 to 325 s each on 4 vCPUs (AMD EPYC)."]}